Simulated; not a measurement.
{"formula": "Cu3SF2", "space_group": "Imm2", "property": "electric field gradients and quadrupole couplings", "method": {"name": "r²SCAN", "program": "dft", "known_error": "In our tests on 74 crystals, 83 quadrupole couplings of various elements lay typically 10% from the measured ones, and within 25% four times in five, though small ones can be far off."}, "notes": ["The gradients are for atoms at rest. Vzz is the tensor's principal value of largest size. A coupling is the size of eQVzz/h, for the isotope's tabulated quadrupole moment Q (Stone, IAEA, INDC(NDS)-0833, 2021). A site's number counts its element's sites in the structure's order."], "caution": "Some of these results are doubtful; see the notes after them.", "structure": {"cell": {"a": 4.305, "b": 10.86, "c": 3.215}, "sites": [["Cu", "2a", 0, 0, 0], ["Cu", "4d", 0, 0.3469, 0.1287], ["S", "2b", 0, 0.5, 0.6336], ["F", "4d", 0, 0.2209, 0.6267]], "relaxed_in": "r²SCAN", "starting_structure": "a calculated one from the Alexandria database"}, "values": {"sites": {"Cu1": {"Vzz_1e21_V_per_m2": -6.23, "asymmetry": 0.59, "Vzz_axis": "along a (towards a neighbouring S)", "isotope": "63Cu", "quadrupole_coupling_size_MHz": 33.1, "highest_NQR_line_MHz": 17.5}, "Cu2": {"Vzz_1e21_V_per_m2": -5.23, "asymmetry": 0.31, "Vzz_axis": "along a", "isotope": "63Cu", "quadrupole_coupling_size_MHz": 27.8, "highest_NQR_line_MHz": 14.1}, "S": {"Vzz_1e21_V_per_m2": 4.11, "asymmetry": 0.05, "isotope": "33S", "quadrupole_coupling_size_MHz": 6.9, "highest_NQR_line_MHz": 3.45}, "F": {"Vzz_1e21_V_per_m2": 1.76, "asymmetry": 0.7}}}, "ground_state": {"method": "r²SCAN", "program": "dft", "energy_above_hull_meV_per_atom": 101, "magnetic_order": "none"}, "notes_on_the_results": {"notes": ["By Löwdin's projections, Cu1's d orbitals hold 9.81 electrons, and dxy + dx²−y² − (dxz + dyz)/2 − dz² is +0.12, with z along the axis of Vzz; Cu2's d orbitals hold 9.65 electrons, and dxy + dx²−y² − (dxz + dyz)/2 − dz² is −0.23, with z along the axis of Vzz. These counts move charge from anions to cations, so they compare only between sites with like neighbours, and to about 0.03 electron. A positive imbalance makes Vzz more positive, but uneven p orbitals, which aren't counted, often outweigh it.", "At S and F, a coarser mesh of k-points may change the gradient by up to a quarter, or by 0.04 × 10²¹ V/m² where it is small."]}, "run_times": {"this_property": ["r²SCAN single point with electric field gradients (6 atoms, 5,400 k-points): 23 s on 16 vCPUs (AMD EPYC).", "r²SCAN single point with electric field gradients (6 atoms, 2,560 k-points): 99 s on 4 vCPUs (Intel Xeon).", "r²SCAN single point (6 atoms, 1,125 k-points): 66 s on 4 vCPUs (Intel Xeon).", "Together these used 17 vCPU-minutes."]}}